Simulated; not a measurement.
{"formula": "Li2CdSiS4", "space_group": "Pmn2_1", "property": "point defect", "of": {"defect": "In on Cd's site"}, "method": {"name": "r²SCAN supercell at one k-point, searched from several starting structures in PBEsol, corrected for its size, and set against HSE06's band edges", "program": "VASP 6.6.1, with our DFT code for the band edges and the permittivity, and pydefect 0.10.1 for the correction"}, "notes": ["Charges from +1 to −1 were calculated, in a supercell of 64 atoms whose images lie 12.0 Å apart. There, at one mean-value k-point, away from Γ, VASP relaxed eleven defect structures with PBEsol, and then, with r²SCAN, the best at each charge that the defect held. A relaxation stops, often at its first step in the second functional, once it is predicted to gain under 4 meV more in the first or 8 meV in the second, and that gain is counted. One that runs out of steps may have up to 50 meV left. The size correction (after Kumagai and Oba) uses a static permittivity of 6.3 to 8.1 by axis.", "The remaining notes are on the crystal's structure and ground state.", "The gap in r²SCAN is typically 20 to 30% too narrow, by our tests."], "caution": "Some of these results are doubtful; see the notes after them.", "values": {"host_band_gap_eV": 3.87, "stable_charges": [1, 0, -1], "transition_levels": [{"charges": "+1/0", "above_valence_band_eV": 2.83, "below_conduction_band_eV": 1.03}, {"charges": "0/-1", "above_valence_band_eV": 2.93, "below_conduction_band_eV": 0.93}], "formation_energy_with_fermi_level_at_valence_band_top_eV": {"+1": -2.04, "0": 0.8, "-1": 3.73}, "formation_energy_with_fermi_level_in_mid_gap_eV": -0.1, "growth_for_these_energies": {"favours_the_defect": "most", "chemical_potentials_from_elements_at_0_K_eV": {"In": -0.32, "Cd": -0.69}, "in_equilibrium_with": ["elemental Si", "solid Li₂SiS₃ from the Materials Project", "solid LiInS₂ from the Materials Project", "solid Li₂In₂SiS₆ from the Materials Project"]}, "unpaired_electrons": {"+1": 0, "0": 1, "-1": 0}, "capture_of_a_carrier": {"charge_before": 0, "captures": "hole", "zero_phonon_line_eV": 2.84, "relaxation_energy_eV": 0.84, "mean_phonon_energy_meV": 35, "huang_rhys_factor": 24.2, "classical_barrier_to_nonradiative_capture_eV": 1.18, "emission_peak_if_radiative_eV": 1.99, "emission_width_at_300_K_eV": 0.53}}, "structure": {"cell": {"a": 7.662, "b": 6.801, "c": 6.342}, "sites": [["Li", "4b", 0.2457, 0.1702, 0], ["Cd", "2a", 0, 0.3554, 0.4998], ["Si", "2a", 0, 0.6756, 1.0006], ["S", "2a", 0, 0.3761, 0.903], ["S", "2a", 0, 0.6947, 0.3361], ["S", "4b", 0.223, 0.8282, 0.8825]], "relaxed_in": "r²SCAN", "starting_structure": "a calculated one from the Open Quantum Materials Database"}, "ground_state": {"method": "r²SCAN", "program": "our DFT code", "energy_above_hull_meV_per_atom": 0, "magnetic_order": "none"}, "notes_on_the_results": {"notes": ["Aligned by the mean electrostatic potential, HSE06's valence-band top lies 0.46 eV below r²SCAN's, and its conduction-band bottom 0.17 eV above r²SCAN's, whose gap is 3.23 eV with the supercell's settings. Unless it is said below, a deep level stays put while those edges move, so its depth changes by that edge's shift.", "At a charge of +1, it has 4 S at 2.47 to 2.52 Å, where Cd had 4 S at 2.53 to 2.57 Å. At a charge of 0, with one unpaired electron and 42% of the atoms' spin on one In, it has 4 S at 2.66 to 2.71 Å, where Cd had 4 S at 2.53 to 2.57 Å. At a charge of −1, it has 4 S at 2.89 to 3.03 Å, where Cd had 4 S at 2.53 to 2.57 Å, and lies 0.3 Å off the site, and one S atom has moved 0.8 Å away from the defect's site.", "At a charge of 0 the defect can capture a hole from the valence-band top, which frees 2.84 eV. The atoms then move, by 3.9 amu^½ Å in mass-weighted distance, and give 0.84 eV to phonons, so the emission peaks at 1.99 eV. Of that relaxation, 0.16 eV is the correction for the cell's size, mostly for the ions' polarisation beyond it. The motion and its forces are only those within the cell. By the forces that set off that motion, the phonons' mean energy is 35 meV, and so the Huang–Rhys factor is 24. That makes the band 0.40 eV wide at half its height in the cold, and 0.53 eV at 300 K. The two states' parabolas cross 1.2 eV up, which is the classical barrier to capture without light. Any error in HSE06's gap passes into these energies. Stiff modes rule the phonons' mean energy, so the Huang–Rhys factor is a lower bound. The hole is taken from its band's edge, though by this method it first traps itself in this crystal, by 0.21 eV, which would lower the zero-phonon line by as much. In our tests in GaN, this method's emission peaks were 0.15 to 0.9 eV too low.", "With the Fermi level less than 2.04 eV above the valence-band top, or less than 0.13 eV below the conduction-band bottom, its energy is below zero, so it would form until it had pushed the Fermi level back.", "The charge 0 is stable by only 0.05 eV, which is within this method's error, so it may not be stable at all. Only the nearest neighbours are listed, so longer bonds may be left out. HSE06 often makes so wide a gap too narrow, by a few tenths of an eV or, in the widest, by over 2 eV, so levels may lie further from one edge or both than is given, and one just inside the true gap may be missed. The edges' error also passes into the formation energies of charged states, and of those with a shallow or localised carrier."], "on_the_method": {"known_error": "Twenty donors' levels were 0.15 eV from measured ones on average, but the seven deeper than 0.1 eV were 0.4 off and the worst 1.4; formation energies were 0.5 eV off for Schottky and Frenkel pairs, nearly all in halides, and a like calculation of neutral oxygen vacancies was 0.8 eV off."}}, "run_times": {"this_property": ["Our DFT code, r²SCAN single point (16 atoms, 36 k-points): 9 s on 4 vCPUs (AMD EPYC 9R45).", "Our DFT code, HSE06 single point with band energies (16 atoms, 3×3×3 k-mesh, bands at 2 k-points): 56 s on 16 vCPUs (AMD EPYC).", "Our DFT code, r²SCAN single point with band energies (16 atoms, 64 k-points, bands at 4 k-points): 23 s on 4 vCPUs (AMD EPYC).", "Our DFT code, r²SCAN DFPT Γ-point phonons, permittivity and Born charges with their ground state (16 atoms, 36 k-points, further k-points of its own for the field's response): 6 s on one H100 GPU.", "pydefect, finite-size charge corrections, 12 runs: 1 to 3 s each on 4 vCPUs (AMD EPYC), summing to 23 s.", "Its runs, timed or not, include those on the perfect crystal, and any on an element, but not those behind its hull of competing phases."]}}